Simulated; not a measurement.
{"formula": "EuFe4Cm3O12", "space_group": "Pm", "property": "magnetic ground state among collinear orders", "method": {"name": "r²SCAN+U (U = 2.5 eV on Fe)", "program": "dft", "known_error": "On oxides and halides with a U in our tests, it told rightly whether a magnet has a net moment or is an antiferromagnet in 158 of 184, missed measured ordered moments by 0.3 μB on average, and gave an order to 10 of 11 that really have none."}, "notes": ["The moments are spins alone, and a site's is that within a sphere whose radius is about 0.4 of its atom's shortest bond.", "A label such as Fe1 counts that element's sites, in the structure's order.", "The values with spin–orbit coupling rest on a further run, with no atom moved and the spins started along c. All the others leave it out.", "Nearly all the compounds of Cm from which the hull is built are copies of like elements' compounds, so a missing competing phase is likelier than usual.", "r²SCAN puts Eu's filled 4f levels too high, which narrows the gap of a compound of divalent Eu or closes it, and its volume can be 5% too small. It also binds trivalent Eu too weakly, by about 0.6 eV for each Eu atom beyond its usual error, in our test against measurement.", "The fillings of the 5f orbitals in these states weren't compared, so some of the difference between them may not be a coupling of the spins.", "Beside the open 4f shell of trivalent Ce, Eu or Yb, the gap in r²SCAN+U usually opens at the 4f levels, and was 4 to 8 times too narrow in our tests on five oxides.", "With spin–orbit coupling a gap in r²SCAN+U is usually too narrow, so it needn't be nearer the real one than the gap without."], "caution": "Some of these results are doubtful; see the notes after them.", "values": {"magnetic_order": "ferrimagnetic", "kind_of_order_is_decided_in_this_method": true, "net_moment_μB_per_formula_unit": 13.0, "magnetisation_T": 0.64, "site_moments_μB": {"Eu": 6.0, "Fe1": [3.93, -3.93], "Fe2": [3.93, -3.93], "Cm1": 6.36, "Cm2": 6.37, "Cm3": -6.37, "O2": -0.03, "O8": [-0.01, -0.04]}, "with_spin_orbit": {"sizes_of_spin_moments_μB": {"Eu": 5.99, "Fe": 3.92, "Cm": 6.17}, "net_spin_moment_μB_per_formula_unit": 12.83}, "without_it_on_the_same_k_points": {"sizes_of_spin_moments_μB": {"Eu": 6.0, "Fe": 3.93, "Cm": 6.37}, "net_spin_moment_μB_per_formula_unit": 13.0}, "list_of_orders": [{"order": "the ground state's order (spins opposed in half of the Cm1–Fe2 pairs at 3.17 Å, all of the Cm2–Cm3 pairs at 3.81 Å, all of the Fe2–Fe2 pairs at 3.87 Å, all of the Fe1–Fe1 pairs at 3.87 Å, all of the Fe1–Fe2 pairs at 3.90 Å, all of the Cm1–Cm3 pairs at 3.94 Å and none of the Cm1–Eu pairs at 3.81 Å)", "energy_meV_per_magnetic_atom": -122}, {"order": "spins opposed in half of the Cm1–Fe2 pairs at 3.17 Å, all of the Cm2–Cm3 pairs at 3.81 Å, all of the Fe2–Fe2 pairs at 3.87 Å, all of the Fe1–Fe1 pairs at 3.87 Å, all of the Fe1–Fe2 pairs at 3.90 Å, none of the Cm1–Cm3 pairs at 3.94 Å and none of the Cm1–Eu pairs at 3.81 Å", "energy_meV_per_magnetic_atom": -121}, {"order": "spins opposed in half of the Cm1–Fe2 pairs at 3.17 Å, all of the Cm2–Cm3 pairs at 3.81 Å, all of the Fe2–Fe2 pairs at 3.87 Å, all of the Fe1–Fe1 pairs at 3.87 Å, all of the Fe1–Fe2 pairs at 3.90 Å, all of the Cm1–Cm3 pairs at 3.94 Å and all of the Cm1–Eu pairs at 3.81 Å", "energy_meV_per_magnetic_atom": -120}, {"order": "Eu and Cm opposed to Fe (spins opposed in all of the Cm1–Fe2 pairs at 3.17 Å, none of the Cm2–Cm3 pairs at 3.81 Å, none of the Fe2–Fe2 pairs at 3.87 Å, none of the Fe1–Fe1 pairs at 3.87 Å, none of the Fe1–Fe2 pairs at 3.90 Å, none of the Cm1–Cm3 pairs at 3.94 Å and none of the Cm1–Eu pairs at 3.81 Å)", "energy_meV_per_magnetic_atom": -37}, {"order": "Cm opposed to Eu and Fe (spins opposed in all of the Cm1–Fe2 pairs at 3.17 Å, none of the Cm2–Cm3 pairs at 3.81 Å, none of the Fe2–Fe2 pairs at 3.87 Å, none of the Fe1–Fe1 pairs at 3.87 Å, none of the Fe1–Fe2 pairs at 3.90 Å, none of the Cm1–Cm3 pairs at 3.94 Å and all of the Cm1–Eu pairs at 3.81 Å)", "energy_meV_per_magnetic_atom": -33}, {"order": "Eu opposed to Fe and Cm (spins opposed in none of the Cm1–Fe2 pairs at 3.17 Å, none of the Cm2–Cm3 pairs at 3.81 Å, none of the Fe2–Fe2 pairs at 3.87 Å, none of the Fe1–Fe1 pairs at 3.87 Å, none of the Fe1–Fe2 pairs at 3.90 Å, none of the Cm1–Cm3 pairs at 3.94 Å and all of the Cm1–Eu pairs at 3.81 Å)", "energy_meV_per_magnetic_atom": -3.3}, {"order": "parallel spins", "energy_meV_per_magnetic_atom": 0}]}, "structure": {"cell": {"a": 5.416, "b": 7.75, "c": 5.618, "beta": 90.19}, "sites": [["Eu", "1a", 0.0046, 0, -0.0043], ["Fe", "2c", 0.0131, 0.2491, 0.4407], ["Fe", "2c", 0.5149, 0.2495, 0.9423], ["Cm", "1a", 0.5281, 0, 0.4989], ["Cm", "1b", 0.0286, 0.5, 0.884], ["Cm", "1b", 0.4993, 0.5, 0.3848], ["O", "1a", 0.1078, 0, 0.4121], ["O", "1a", 0.4179, 0, 0.9126], ["O", "1b", 0.6081, 0.5, 0.9695], ["O", "1b", 0.9191, 0.5, 0.4696], ["O", "2c", 0.214, 0.2982, 0.1432], ["O", "2c", 0.312, 0.2996, 0.6443], ["O", "2c", 0.7131, 0.2008, 0.2407], ["O", "2c", 0.8132, 0.1995, 0.7409]], "relaxed_in": "r²SCAN+U (U = 2.5 eV on Fe)", "starting_structure": "a guess, made by putting other elements into another crystal's structure, with its cell estimated from like compounds, by learned potentials and a fit to DFT's volumes"}, "ground_state": {"method": "r²SCAN+U", "program": "dft", "energy_above_hull_meV_per_atom": 0}, "notes_on_the_results": {"notes": ["By their coarse meshes of k-points, the list's energies can be several meV off.", "Its Eu has a moment of about 6 μB, which marks it as trivalent, or nearly so. The real trivalent ion has no moment in its ground state, since its orbital moment, which is left out here, cancels its spin. r²SCAN+U also puts its one empty majority-spin 4f level at or just above the Fermi level, which closes any real gap or makes it far too narrow.", "Fe and Cm spins are opposed in half of the Cm1–Fe2 pairs at 3.15 Å and in half of the Cm3–Fe2 pairs at 3.16 Å. The pairs of Fe and Cm spins that O bridges at over 140° are Fe–O–Fe at 3.86 to 3.91 Å (148 to 150°), all opposed; and Cm–O–Cm at 5.20 Å (158°), all parallel.", "This is the lowest state found from 71 collinear starts. The list's distances and energies, per Eu or Fe or Cm atom, are from rougher runs with fewer k-points, on the structure relaxed from parallel spins. With the two compared states relaxed and with the full k-points, this state lies 124 meV per Eu or Fe or Cm atom below parallel spins. The list leaves out further states, from −120 up.", "The electrons with a U may settle in several states, and this is the lowest that a search found in this cell."]}}